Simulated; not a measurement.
{"formula": "ZrTi3N4", "space_group": "Cmmm", "property": "electron–phonon coupling and superconductivity", "method": {"name": "Harmonic phonons and their coupling to the electrons by linear response in r²SCAN, without spin–orbit coupling, and then the isotropic Eliashberg equations, with an assumed μ* of 0.13, the conventional value (arXiv:cond-mat/9604124), which we take at the phonons' root mean square energy", "program": "dft", "known_error": "In our tests on 39 superconductors it gave 0.3 to 5.5 times the measured transition temperature, and typically 1.3 times, on 20 its λ was typically 1.5 times the value inferred from experiment, and a few metals that hardly superconduct, or don't, got transitions of up to 12 K."}, "notes": ["The mesh of phonons stands for a supercell 12 Å wide. The electrons' smearing of 0.4 eV, with which the phonons were calculated, can hide a weak charge-density wave. For the sums over the Fermi surface, the phonons and their coupling were interpolated onto a much denser mesh.", "Our own script gets the gap at 0 K, which is Δ and not 2Δ, from the isotropic transition by Mitrović's fit, the coherence length from that gap, and the penetration depth from λ and the plasma energy, as means over directions for a crystal without defects."], "structure": {"cell": {"a": 6.127, "b": 8.66, "c": 3.066}, "sites": [["Zr", "2a", 0, 0, 0], ["Ti", "2b", 0.5, 0, 0], ["Ti", "4f", 0.25, 0.25, 0.5], ["N", "4h", 0.2618, 0, 0.5], ["N", "4i", 0, 0.2559, 0]], "relaxed_in": "r²SCAN", "starting_structure": "a calculated one from the Alexandria database"}, "values": {"electron_phonon_coupling_lambda": 0.82, "lambda_by_the_element_that_moves": {"Zr": 0.14, "Ti": 0.48, "N": 0.2}, "three_lowest_branches_share_of_lambda_percent": 31, "most_strongly_coupled_share_of_the_zone_that_gives_half_of_lambda_percent": 41, "superconducting_temperature_K": 13, "superconducting_temperature_at_other_mu_star_K": {"0.10": 17, "0.16": 10}, "superconducting_temperature_anisotropic_K": 13, "superconducting_temperature_by_mcmillans_formula_K": 14, "superconducting_temperature_by_allen_and_dynes_formula_K": 15, "superconducting_gap_meV": 2.1, "gap_spread_percent": 35, "london_penetration_depth_nm": 37, "coherence_length_nm": 39, "sommerfeld_coefficient_with_phonon_enhancement_mJ_per_K2_per_mol_of_formula_units": 14, "states_of_both_spins_at_fermi_level_per_eV_per_atom": 0.41, "plasma_energy_eV": 7.2, "root_mean_square_fermi_speed_1e6_m_per_s": 0.71, "coupling_weighted_logarithmic_mean_phonon_energy_meV": 30, "coupling_weighted_root_mean_square_phonon_energy_meV": 38, "lambda_times_mean_square_phonon_energy_meV2": 1200, "phonon_energy_below_which_half_of_lambda_lies_meV": 27, "highest_phonon_energy_meV": 76}, "ground_state": {"method": "r²SCAN", "program": "dft", "energy_above_hull_meV_per_atom": 53, "magnetic_order": "none"}, "notes_on_the_results": {"notes": ["The anisotropic transition temperature is from equations that let the gap vary over the Fermi surface, and follow the density of states away from the Fermi level. At a quarter of that temperature, the middle 90% of the states at the Fermi level have gaps of 1.68 to 2.41 meV, a spread of 35% of their mean.", "With an eighth of the points on the mesh for the Fermi surface, λ comes out within 1%, and the transition within 0.1 K. The full mesh's density of states is within 3% of the converged one. The phonons' own mesh wasn't refined."]}, "run_times": {"this_property": ["r²SCAN single point, 2 runs (8 atoms): 6 s (120 k-points) and 26 s (1,024 k-points) on 4 vCPUs (Intel Xeon).", "r²SCAN relaxation (8 atoms, 432 k-points, 4 steps): 34 s on 4 vCPUs (AMD EPYC 7R43).", "r²SCAN DFPT electron–phonon coupling with its ground state, Boltzmann resistivity and Eliashberg equations (8 atoms, 432 k-points, 16-point q-mesh, 5,488-point fine k- and q-mesh): 19 min on 60 vCPUs (Intel Xeon).", "Together these used 19 vCPU-hours."]}}